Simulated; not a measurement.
{"formula": "Na2HgS2", "space_group": "Pbca", "property": "effective masses", "method": {"name": "r²SCAN without spin–orbit coupling or phonons, as the bare bands' conductivity masses, averaged over each edge's carriers at 300 K", "program": "The DFT code and BoltzTraP2 26.3.1", "known_error": "In our tests against HSE06 with spin–orbit coupling, r²SCAN's mean masses were 8% off for the electrons of 12 semiconductors and 13% off for the holes of nine, which were mostly too light."}, "notes": ["A carrier's mass is the harmonic mean over directions.", "The distance to the next band is the least at one k-point, among the states within 0.1 eV of the edge.", "Coordinates of k are in the reciprocal axes of the conventional cell.", "The remaining notes are on the crystal's structure and ground state.", "The gap in r²SCAN is typically 20 to 30% too narrow, by our tests."], "values": {"electron_mass_mₑ": 0.71, "electron_masses_by_direction_mₑ": {"along c": 0.47, "along a": 0.77, "along b": 1.3}, "electron_density_of_states_mass_mₑ": 0.8, "effective_density_of_conduction_states_at_300_K_per_cm3": 1.8e+19, "conduction_bottom_at": "Γ", "distance_to_the_next_conduction_band_eV": 0.0, "hole_mass_mₑ": 2.9, "hole_masses_by_direction_mₑ": {"along c": 1.9, "along a": 2.1, "along b": 40}, "hole_density_of_states_mass_mₑ": 5.4, "effective_density_of_valence_states_at_300_K_per_cm3": 3.2e+20, "valence_top_at": "near k = (0, 0, 0.43)", "distance_to_the_next_valence_band_eV": 0.0}, "structure": {"cell": {"a": 7.287, "b": 18.172, "c": 7.476}, "sites": [["Na", "8c", 0.0009, 0.0554, 0.2299], ["Na", "8c", 0.1706, 0.6959, 0.0455], ["Hg", "8c", 0.2283, 0.111, 0.6528], ["S", "8c", 0.2017, 0.1781, 0.3889], ["S", "8c", 0.2439, 0.549, 0.9244]], "relaxed_in": "r²SCAN", "starting_structure": "a calculated one from the Materials Project"}, "ground_state": {"method": "r²SCAN", "program": "dft", "energy_above_hull_meV_per_atom": 0, "magnetic_order": "none"}, "run_times": {"this_property": ["r²SCAN single point with band energies, 6 runs (40 atoms, 12 k-points): from 14 s (bands at 18 k-points) to 2.1 min (bands at 320 k-points) on 16 vCPUs, summing to 8.2 min.", "r²SCAN single point with band energies (40 atoms, 12 k-points, bands at 1 k-point): 21 s on 4 vCPUs (Intel Xeon).", "BoltzTraP2, band interpolation and Boltzmann transport (40 atoms, 18 bands, 459 irreducible k-points): 8 s on 4 vCPUs (Intel Xeon).", "Together these used 2.2 vCPU-hours."]}}